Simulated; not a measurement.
{"formula": "SmBO3", "space_group": "P-1", "property": "point defect", "of": {"defect": "Ge on B's site", "site": ["B", "2i", 0.0228, 0.7861, 0.2405]}, "method": {"name": "HSE06 supercell at one k-point, with the atoms held where r²SCAN left them after a search in PBEsol, and corrected for its size", "program": "VASP 6.6.1, with our DFT code for the band gap and the permittivities, and pydefect 0.10.1 for the correction"}, "notes": ["Only the nearest neighbours are listed, so longer bonds may be left out.", "The remaining notes are on the crystal's structure and ground state.", "A measured crystal that otherwise matches it is reported with a distortion to a lower symmetry, which the calculated one lacks.", "A real form can lie above another if it is made at high pressure or temperature. DFT can also misrank two forms, as r²SCAN puts rutile above anatase, and hcp Co above bcc.", "Sm is calculated as trivalent, with its 4f electrons held in the core, so their moment and levels are left out. Its PAW file is pslibrary's, regenerated with an added f projector that was set by agreement with VASP.", "Sm's empty 4f level may really lie below the conduction band, and narrow the gap.", "The gap in r²SCAN is usually too narrow, unless a real 4f level lies inside it."], "caution": "Some of these results are doubtful; see the notes after them.", "values": {"host_band_gap_eV": 6.97, "stable_charges": null, "transition_levels": [{"charges": "+1/-1", "above_valence_band_eV": 3.41, "below_conduction_band_eV": 3.56}, {"charges": "-1/-3", "above_valence_band_eV": null, "below_conduction_band_eV": null}]}, "structure": {"cell": {"a": 6.234, "b": 6.487, "c": 6.492, "alpha": 93.09, "beta": 107.91, "gamma": 107.44}, "sites": [["Sm", "2i", 0.0589, 0.3455, 0.271], ["Sm", "2i", 0.4377, 0.2178, 0.8133], ["B", "2i", 0.0228, 0.7861, 0.2405], ["B", "2i", 0.4905, 0.2712, 0.2763], ["O", "2i", 0.0304, 0.0261, 0.7706], ["O", "2i", 0.0891, 0.3636, 0.6464], ["O", "2i", 0.1499, 0.717, 0.1281], ["O", "2i", 0.3752, 0.3845, 0.1279], ["O", "2i", 0.3781, 0.8343, 0.7971], ["O", "2i", 0.4541, 0.2661, 0.4708]], "relaxed_in": "r²SCAN", "starting_structure": "a measured one from the Crystallography Open Database"}, "ground_state": {"method": "r²SCAN", "program": "our DFT code", "energy_above_hull_meV_per_atom": 10, "magnetic_order_without_4f_moments": "none"}, "notes_on_the_results": {"notes": ["Charges from +1 to −3 were calculated, in a supercell of 100 atoms whose images lie 10.3 Å apart. There, at one mean-value k-point, away from Γ, VASP relaxed 20 defect structures with PBEsol, and then, with r²SCAN, the best at each charge that the defect held. A relaxation stops, often at its first step in the second functional, once it is predicted to gain under 4 meV more in the first or 8 meV in the second, and that gain is counted. One that runs out of steps may have up to 50 meV left. The size correction (after Kumagai and Oba) uses a static permittivity of 9.7 to 14.3 by axis. Of two sites it is on the one that is lowest at a charge of +1, by 0.86 eV in PBEsol. Its other charges were started only there, and on another site its levels may differ.", "VASP then ran HSE06 on five of the defect's structures and on the perfect cell, with the atoms held. Those are the states that were stable in r²SCAN or might become so, and the hybrid hasn't tested any other charge. The valence-band top is the perfect cell's highest level, moved by r²SCAN's step from its k-point to the true top, and the gap of 7.0 eV is HSE06's by our DFT code. The 4f electrons of Sm are held in the core, so any band edge, level or trapping that they would bring is left out.", "The study in r²SCAN has these doubts. At a charge of −3, but for the move of the conduction-band bottom to HSE06's, electrons are bound hardly more deeply than in the perfect crystal, if at all, and may lie on the host. So that charge isn't counted. Whether a charge more negative than −1 is stable isn't known, since that turns on an energy that this method can't give. The hybrid ran only on its structures, so a level beside a charge of −3 isn't settled here either.", "As the Fermi level rises through the gap, the defect's charge seems to go from +1 to −1, then −3. (+1/−1) lies 3.41 eV above the valence-band top and 3.56 eV below the conduction-band bottom. It takes more than one electron at once (negative U), and there the charge 0 lies 0.44 eV higher. (−1/−3) isn't settled, and came out 5.54 eV above the valence-band top and 1.42 eV below the conduction-band bottom. It takes more than one electron at once (negative U), and there the charge −2 lies 0.18 eV higher.", "Counting from the valence-band top, the study from r²SCAN's energies, in the same gap, has (+1/−1) at 3.30 eV; (−1/−3) at 5.59 eV. Not all of that study's levels are settled.", "At a charge of +1, it has 5 O at 1.77 to 2.07 Å, where B had 3 O at 1.35 to 1.40 Å, and lies 0.8 Å off the site, and 2 O atoms have moved 0.7 to 0.8 Å towards the defect's site. At a charge of −1, it has 3 O at 1.82 to 1.90 Å, where B had 3 O at 1.35 to 1.40 Å, and lies 0.8 Å off the site. At a charge of −3, it has 2 O at 1.86 to 1.94 Å, where B had 3 O at 1.35 to 1.40 Å (of which 1 O is now 2.96 Å away), and lies 1.0 Å off the site, and one O atom has moved 1.1 Å away from the defect's site.", "HSE06 often makes so wide a gap too narrow, by a few tenths of an eV or, in the widest, by over 2 eV, so levels may lie further from one edge or both than is given, and one just inside the true gap may be missed.", "The remaining notes are on the crystal's structure and ground state.", "The crystal's relaxation began in space group P1 with 20 atoms in the primitive cell, and ended within 0.03 Å of the higher symmetry of space group P-1.", "The crystal lies 10 meV per atom above another structure of this formula, one built by analogy with a form of GdBO₃, in space group C2/c."], "on_the_method": {"known_error": "Twenty donors' levels were 0.13 eV from measured ones on average, but the eight deeper than 0.1 eV were 0.3 off and the worst 1.2."}}, "run_times": {"this_property": ["Our DFT code, r²SCAN single point (20 atoms, 48 k-points): 20 s on 4 vCPUs (Intel Xeon).", "Our DFT code, HSE06 single point with band energies (20 atoms, 3×3×3 k-mesh, bands at 4 k-points): 2.5 min on 16 vCPUs (Intel Xeon).", "Our DFT code, r²SCAN single point with band energies (20 atoms, 100 k-points, bands at 4 k-points): 6 s on 16 vCPUs (AMD EPYC).", "Our DFT code, r²SCAN DFPT Γ-point phonons, permittivity and Born charges with their ground state (20 atoms, 48 k-points): 15 min on 16 vCPUs (AMD EPYC).", "pydefect, finite-size charge corrections, 26 runs: 2 to 4 s each on 4 vCPUs, summing to 67 s.", "Its runs, timed or not, include those on the perfect crystal, and the semilocal search for the defect's structures."]}}